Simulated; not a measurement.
{"series": "The resistance of the Σ21 (4-21)[11-2] symmetric tilt boundary in cubic conductors", "what_changes": "the conductor, and with it any crystal structure and the boundary's lowest form, such as which element lies on its plane", "about": "These values are gathered from the members' own records, and the series may have further members that aren't given here. A pair of members is compared in the methods that have both. The methods disagree on it if two put it in opposite orders, each by more than any stated margin, and it's otherwise too close to tell if one is within that margin. Signs are counted likewise. A percentage is null where the mean size is within the margin. Agreement between methods doesn't show that they're right.", "quantities": [{"quantity": "the specific resistance at 300 K, in fΩ m²", "methods_and_checks": [{"for": ["Cu (fcc)", "Ag (fcc)", "Al (fcc)", "Mo (bcc)", "Nb (bcc)", "Rh (fcc)"], "about": "Landauer transmission from plane-wave DFT, in r²SCAN, PBEsol and LAK (the meta-GGA of Lebeda, Aschebrock and Kümmel), across one flat, ordered boundary that r²SCAN relaxed from potentials' proposals. The resistance leaves out the perfect crystals' ballistic one. This method missed its lab check. As a share of what measured polycrystals show for each boundary crossed, which is itself uncertain by up to twofold, the median resistance of clean coincidence boundaries was about 90% in Al, 20% in Cu and 20% in Ni. Against less certain measurements it was about 50% in Au and 80% in Mo. Aluminium's coherent twin resisted 9 times as much as in its one measurement, in each of two programs. Earlier studies by this method missed too, as real boundaries in bulk metals resisted more than the calculated ones."}, {"for": ["Al3Sc (L12)", "CoSi2 (fluorite)", "HfN (rock salt)", "NiAl (CsCl type)", "NiSi2 (fluorite)", "RhAl (CsCl type)", "RuAl (CsCl type)", "TiC (rock salt)", "TiN (rock salt)", "ZrN (rock salt)"], "about": "Landauer transmission from plane-wave DFT, in r²SCAN, PBEsol and LAK (the meta-GGA of Lebeda, Aschebrock and Kümmel), across one flat, ordered boundary that r²SCAN relaxed from potentials' proposals. The resistance leaves out the perfect crystals' ballistic one. We found no usable measurement of the resistance of a boundary or fault in such a compound. On elemental metals' clean boundaries this method missed its lab check, as in earlier studies, since real polycrystals resisted up to several times as much."}, {"for": ["Au (fcc)", "Ir (fcc)", "Ta (bcc)", "W (bcc)"], "about": "Landauer transmission from plane-wave DFT, in r²SCAN, PBEsol, LAK (the meta-GGA of Lebeda, Aschebrock and Kümmel) and PBEsol+SOC (with spin–orbit coupling), across one flat, ordered boundary that r²SCAN relaxed from potentials' proposals. The resistance leaves out the perfect crystals' ballistic one. This method missed its lab check. As a share of what measured polycrystals show for each boundary crossed, which is itself uncertain by up to twofold, the median resistance of clean coincidence boundaries was about 90% in Al, 20% in Cu and 20% in Ni. Against less certain measurements it was about 50% in Au and 80% in Mo. Aluminium's coherent twin resisted 9 times as much as in its one measurement, in each of two programs. Earlier studies by this method missed too, as real boundaries in bulk metals resisted more than the calculated ones."}, {"for": ["Co (fcc)", "Ni (fcc)"], "about": "The resistance leaves out the perfect crystals' ballistic one. In a magnet each spin's resistance is found alone, and the two are combined in parallel. This method missed its lab check. As a share of what measured polycrystals show for each boundary crossed, which is itself uncertain by up to twofold, the median resistance of clean coincidence boundaries was about 90% in Al, 20% in Cu and 20% in Ni. Against less certain measurements it was about 50% in Au and 80% in Mo. Aluminium's coherent twin resisted 9 times as much as in its one measurement, in each of two programs. Earlier studies by this method missed too, as real boundaries in bulk metals resisted more than the calculated ones."}, {"for": ["CoAl (CsCl type)"], "about": "The resistance leaves out the perfect crystals' ballistic one. We found no usable measurement of the resistance of a boundary or fault in such a compound. On elemental metals' clean boundaries this method missed its lab check, as in earlier studies, since real polycrystals resisted up to several times as much."}, {"for": ["Pd (fcc)", "V (bcc)"], "about": "The resistance leaves out the perfect crystals' ballistic one. This method missed its lab check. As a share of what measured polycrystals show for each boundary crossed, which is itself uncertain by up to twofold, the median resistance of clean coincidence boundaries was about 90% in Al, 20% in Cu and 20% in Ni. Against less certain measurements it was about 50% in Au and 80% in Mo. Aluminium's coherent twin resisted 9 times as much as in its one measurement, in each of two programs. Earlier studies by this method missed too, as real boundaries in bulk metals resisted more than the calculated ones."}, {"for": ["Pt (fcc)"], "about": "The resistance leaves out the perfect crystals' ballistic one. This method missed its lab check. As a share of what measured polycrystals show for each boundary crossed, which is itself uncertain by up to twofold, the median resistance of clean coincidence boundaries was about 90% in Al, 20% in Cu and 20% in Ni. Against less certain measurements it was about 50% in Au and 80% in Mo. Aluminium's coherent twin resisted 9 times as much as in its one measurement, in each of two programs. Earlier studies by this method missed too, as real boundaries in bulk metals resisted more than the calculated ones."}, {"for": ["TaC (rock salt)"], "about": "Landauer transmission from plane-wave DFT, in r²SCAN, PBEsol, LAK (the meta-GGA of Lebeda, Aschebrock and Kümmel) and PBEsol+SOC (with spin–orbit coupling), across one flat, ordered boundary that r²SCAN relaxed from potentials' proposals. The resistance leaves out the perfect crystals' ballistic one. We found no usable measurement of the resistance of a boundary or fault in such a compound. On elemental metals' clean boundaries this method missed its lab check, as in earlier studies, since real polycrystals resisted up to several times as much."}], "members": [{"member": "Cu (fcc)", "r²SCAN": 0.105, "PBEsol": 0.104, "LAK": 0.108}, {"member": "Ag (fcc)", "r²SCAN": 0.105, "PBEsol": 0.113, "LAK": 0.102}, {"member": "Al (fcc)", "r²SCAN": 0.315, "PBEsol": 0.284, "LAK": 0.325}, {"member": "Al3Sc (L12)", "r²SCAN": 1.59, "PBEsol": 1.57, "LAK": 1.6}, {"member": "Au (fcc)", "r²SCAN": 0.25, "PBEsol": 0.263, "LAK": 0.237, "PBEsol+SOC": 0.292}, {"member": "Co (fcc)"}, {"member": "CoAl (CsCl type)"}, {"member": "CoSi2 (fluorite)", "note": "The bicrystal in which it was searched was distorted even in its grains' middles, so thicker grains may have another form.", "r²SCAN": 1.72, "PBEsol": 1.63, "LAK": 1.8}, {"member": "HfN (rock salt)", "note": "In the transmission's longer slab r²SCAN leaves a force of 0.23 eV/Å on a relaxed atom.", "r²SCAN": 1.7, "PBEsol": 1.63, "LAK": 1.71}, {"member": "Ir (fcc)", "r²SCAN": 0.597, "PBEsol": 0.58, "LAK": 0.632, "PBEsol+SOC": 0.619}, {"member": "Mo (bcc)", "note": "In r²SCAN: the program didn't reach its target for the k-points.", "r²SCAN": 0.964, "PBEsol": 0.93, "LAK": 1.01}, {"member": "Nb (bcc)", "r²SCAN": 0.575, "PBEsol": 0.555, "LAK": 0.6}, {"member": "Ni (fcc)"}, {"member": "NiAl (CsCl type)", "r²SCAN": 0.62, "PBEsol": 0.596, "LAK": 0.653}, {"member": "NiSi2 (fluorite)", "r²SCAN": 3.38, "PBEsol": 2.84, "LAK": 3.79}, {"member": "Pd (fcc)"}, {"member": "Pt (fcc)"}, {"member": "Rh (fcc)", "r²SCAN": 0.316, "PBEsol": 0.327, "LAK": 0.305}, {"member": "RhAl (CsCl type)", "note": "In the transmission's longer slab r²SCAN leaves a force of 0.12 eV/Å on a relaxed atom.", "r²SCAN": 3.91, "PBEsol": 3.73, "LAK": 4.21}, {"member": "RuAl (CsCl type)", "r²SCAN": 1.31, "PBEsol": 1.24, "LAK": 1.41}, {"member": "Ta (bcc)", "r²SCAN": 0.707, "PBEsol": 0.66, "LAK": 0.775, "PBEsol+SOC": 0.674}, {"member": "TaC (rock salt)", "note": "In the transmission's longer slab r²SCAN leaves a force of 0.19 eV/Å on a relaxed atom.", "r²SCAN": 1.82, "PBEsol": 1.77, "LAK": 1.82, "PBEsol+SOC": 1.76}, {"member": "TiC (rock salt)", "r²SCAN": 12.4, "PBEsol": 12.2, "LAK": 11.8}, {"member": "TiN (rock salt)", "note": "In the transmission's longer slab r²SCAN leaves a force of 0.11 eV/Å on a relaxed atom.", "r²SCAN": 1.72, "PBEsol": 1.63, "LAK": 1.75}, {"member": "V (bcc)"}, {"member": "W (bcc)", "note": "In the transmission's longer slab r²SCAN leaves a force of 0.11 eV/Å on a relaxed atom.", "r²SCAN": 1.47, "PBEsol": 1.37, "LAK": 1.64, "PBEsol+SOC": 1.65}, {"member": "ZrN (rock salt)", "note": "In the transmission's longer slab r²SCAN leaves a force of 0.22 eV/Å on a relaxed atom.", "r²SCAN": 1.73, "PBEsol": 1.65, "LAK": 1.76}]}]}